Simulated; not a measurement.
{"formula": "Cs4AgI3", "space_group": "Cmmm", "property": "Bader charges", "method": {"name": "r²SCAN+rVV10, with Bader's analysis of the density", "program": "our DFT code", "known_error": "In our tests on over 100 crystals, our DFT code's and VASP's mean charges of an element differed by 0.01 e in the median, and by about 0.3 e at most, in perchlorates, where our DFT code's match a calculation with all the electrons."}, "notes": ["A Bader charge is not an oxidation state: in a salt it's usually smaller, and in an alloy it also counts how the atoms share the space.", "Our own script averages the atoms' charges, and gives any maximum of the density on a bond between two like atoms of a non-metal or metalloid to those atoms.", "The values leave out spin–orbit coupling.", "The remaining notes are on the crystal's structure and ground state.", "r²SCAN+rVV10 puts Cu's and Ag's filled d levels too high, so such a compound's gap is typically 1 to 2 eV too narrow, and can close."], "structure": {"cell": {"a": 10.826, "b": 15.268, "c": 5.387}, "sites": [["Cs", "4g", 0.2535, 0, 0], ["Cs", "4j", 0, 0.2522, 0.5], ["Ag", "2c", 0.5, 0, 0.5], ["I", "2d", 0, 0, 0.5], ["I", "4e", 0.25, 0.25, 0]], "relaxed_in": "r²SCAN+rVV10", "starting_structure": "a calculated one from the Alexandria database"}, "values": {"mean_charges_e": {"Cs": 0.79, "Ag": -0.73, "I": -0.82}, "mean_basin_volumes_Å3": {"Cs": 43.3, "Ag": 59.0, "I": 64.2}}, "ground_state": {"method": "r²SCAN+rVV10", "program": "our DFT code", "energy_above_hull_meV_per_atom": 94, "magnetic_order": "none"}, "notes_on_the_results": {"notes": ["The basins leave out 5% of the cell, where the density is under 0.001 electrons per bohr³."]}, "run_times": {"this_property": ["Our DFT code, r²SCAN+rVV10 single point with Bader charges (8 atoms, 96 k-points): 42 s on 4 vCPUs (Intel Xeon)."]}}